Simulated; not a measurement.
{"property": "adsorption energy", "adsorbate": "Ta(NMe2)5", "adsorbate_name": "pentakis(dimethylamido)tantalum", "adsorbate_formula": "C10H30N5Ta", "surface": "bare α-Al₂O₃(0001)", "series": ["Adsorption of compounds of Ta on bare α-Al₂O₃(0001), changing the ligands", "Adsorption of Ta(NMe2)5 on bare oxides, changing the oxide", "Adsorption of Ta(NMe2)5 on α-Al₂O₃(0001), changing how the surface is ended"], "definition": "The energy of the slab with one adsorbate, less those of the relaxed clean slab and the free adsorbate, so that a negative one means binding. It has no zero-point, thermal or spin–orbit term.", "method": "Plane-wave PAW DFT, with a dipole correction and Gaussian smearing of 0.01 eV, extrapolated to none. r²SCAN+rVV10 relaxed the slabs at a cutoff of 570 eV with the Γ point. rev-vdW-DF2, RPBE-D3, HSE06-D3 and ωB97M-V are self-consistent single points on those structures, at 510 eV (570 for ωB97M-V). D3 is the dftd3 library's, with zero damping for RPBE and Becke–Johnson damping for HSE06. The free adsorbate is in a box, at Γ, relaxed from a conformer that the learned potential OrbMol chose. The DFT code's cutoffs are the middle of a smooth edge, and its single points have its search for lower electronic states. The slab's runs have no spin, and that with the adsorbate was tested for a magnetic state.", "slab": "The slab was cut from the bulk crystal, with 4 Al–O₃–Al layers, of which the lowest is held. Its back is bare and relaxed. Its cell has 56 Al and 84 O, and one adsorbate on one side, which is 0.73 per nm².", "search": "The learned potential PET-MAD with D3 and another learned potential proposed poses from 240 starts and 48 further moves. DFT took a few steps in 12 trials, and went on to relax 4. The search was for the whole molecule, and didn't look for its reactions, whose products may lie much lower. Starts were put in contact, so a barrier may lie between the gas and a structure here.", "known_errors": "Against 25 measured energies of small molecules on bare MgO, TiO₂ and ZnO, r²SCAN+rVV10 passed our check. It missed them by 0.12 eV on average (20% of their mean), always binding too strongly, and changes between like cases by 0.08 eV (23%). The other methods' errors in the energies were 9% in rev-vdW-DF2, 17% in RPBE-D3, 24% in HSE06-D3 and 19% in ωB97M-V. None of those adsorbates had Ta, so this case counts as unchecked. In 76 adsorptions of molecules on silicon and, less often, its oxide and nitride, mostly weak ones, the mean differences from our values corrected to CCSD(T) were 8% (0.05 eV) for r²SCAN+rVV10, 10% for rev-vdW-DF2, 12% for ωB97M-V, 15% for RPBE-D3 and 17% for HSE06-D3. In 70 random cases, two searches that were at least as thorough as this one differed by over 0.05 eV in five (by up to 1.2 eV, or about 50%), and in a sixth only one of them found a minimum with the molecule whole. So a lower structure is missed in a few per cent or more. In 25 cases, 1.3 to 2 times the area moved the energy by 0.02 eV on average (1%), and 0.19 at most. In 27 cases on nine crystalline faces, a slab half as thick again moved it by 0.01 eV on average (1%) and 0.08 at most, but on rutile TiO₂(110) the thickness moved it by up to 0.3 eV (12%).", "doubts": ["Some of these results are doubtful; see the notes after them."], "adsorption_energy_eV": {"r²SCAN+rVV10": -2.76, "rev-vdW-DF2": -2.3, "RPBE-D3": -2.51, "HSE06-D3": -3.14, "ωB97M-V": -2.86}, "agreement": "The 5 functionals agree on the sign. They span 0.84 eV, or 30% of r²SCAN+rVV10's value.", "lower_product_from_another_start": {"about": "So in r²SCAN+rVV10 the whole adsorbate is at best metastable. The barrier to this wasn't calculated and may be high, and other products may lie lower.", "binding": "It is split into C8H24N4Ta (bonded to the surface's Al and O) and C2H6N (bonded to the surface's Al). Within the adsorbate 1 Ta–N bond opened. Within the slab 1 Al–O bond opened and 1 Al–O bond formed.", "energy_from_the_same_zero_eV": {"r²SCAN+rVV10": -4.24, "rev-vdW-DF2": -3.78, "RPBE-D3": -4.02, "HSE06-D3": -4.72, "ωB97M-V": -4.39}}, "in_r²SCAN+rVV10": {"geometry": {"about": "A bond here is a distance within 0.4 Å of the sum of two covalent radii, or 0.3 Å with H.", "binding": "2 of its N are each bonded to 1 Al of the surface.", "bonds_to_the_surface": {"adsorbate N (which had bonds to 2 C and 1 Ta) to surface Al (which had bonds to 3 O)": {"ang": [1.94, 1.99], "bond_index_ICOBI": [0.51, 0.46]}}, "height_of_its_lowest_N_over_the_outermost_Al_and_O_ang": 2.46, "its_most_changed_bonds_free_and_adsorbed_ang": {"Ta–N": [[2.026, 2.443], [1.985, 2.224], [2.042, 1.95], [2.042, 1.952]], "C–N": [[1.444, 1.485], [1.453, 1.494], [1.453, 1.492], [1.448, 1.486]], "C–H": [[1.091, 1.108], [1.091, 1.107], [1.099, 1.088], [1.091, 1.082]]}, "largest_move_in_the_slab_but_for_H_ang": {"Al": 0.55}, "shortest_distance_to_its_periodic_images_ang": 4.44}, "parts_of_the_energy_eV": {"straining_the_slab": 1.34, "straining_the_adsorbate": 2.73, "between_its_periodic_images_without_the_slab": -0.02, "joining_the_two_in_those_shapes": -6.81}, "rVV10's_term_within_the_whole_eV": -1.02, "bader_charges_e": {"net_on_the_adsorbate's_atoms": 0.03, "at_its_closest_bonds_before_and_after": {"adsorbate N (which had bonds to 2 C and 1 Ta)": [-1.22, -1.36], "surface Al (which had bonds to 3 O)": [2.55, 2.56]}}, "dipole_of_the_free_adsorbate_debye": 0.68, "shift_of_the_vacuum_level_on_adsorption_eV": -1.19, "other_relaxed_structures": [{"binding": "Its Ta is bonded to 1 O of the surface; 2 of its N are each bonded to 1 Al of the surface. Within the slab 1 Al–O bond opened.", "closest_bonds": ["adsorbate Ta (which had bonds to 5 N) to surface O (which had bonds to 3 Al), 2.15 Å", "adsorbate N (which had bonds to 2 C and 1 Ta) to surface Al (which had bonds to 3 O), 1.93 Å"], "energy_from_the_same_zero_eV": -2.75}], "structure": {"about": "In Å, from the slab's nearest atom, with z along the outward normal.", "cell_ang": [[12.576, 0.0, 0.0], [-6.288, 10.891, 0.0], [0.0, 0.0, 31.0]], "adsorbate": ["Ta -2.28 0.84 2.86", "C 0.19 -1.34 2.34", "N -0.16 0.05 1.93", "C 1.01 0.85 2.35", "H 0.27 -1.42 3.43", "H -0.54 -2.06 1.97", "H 1.15 -1.62 1.90", "H 0.95 1.87 1.97", "H 1.93 0.42 1.93", "H 1.11 0.86 3.44", "C -3.03 -1.60 2.10", "N -2.49 -1.04 3.33", "C -2.19 -2.01 4.35", "H -2.38 -2.37 1.67", "H -3.09 -0.85 1.29", "H -4.04 -2.01 2.23", "H -1.71 -1.52 5.20", "H -1.50 -2.77 3.96", "H -3.09 -2.53 4.69", "C -0.33 2.90 4.36", "N -1.19 2.39 3.33", "C -1.23 3.18 2.12", "H -0.30 2.22 5.21", "H -0.66 3.89 4.71", "H 0.69 3.03 3.98", "H -1.70 4.16 2.28", "H -1.83 2.69 1.33", "H -0.25 3.32 1.66", "C -5.34 0.75 2.49", "N -4.19 1.55 1.97", "C -4.47 2.96 2.37", "H -5.45 0.89 3.56", "H -5.22 -0.31 2.26", "H -6.26 1.08 1.99", "H -4.45 3.06 3.45", "H -3.75 3.64 1.91", "H -5.45 3.25 2.00", "C -3.06 2.38 5.48", "N -3.08 1.14 4.70", "C -3.87 0.18 5.47", "H -2.67 3.20 4.90", "H -4.08 2.63 5.79", "H -2.47 2.27 6.39", "H -3.34 -0.15 6.37", "H -4.79 0.67 5.82", "H -4.16 -0.68 4.88"], "nearest_atoms_of_the_slab": ["Al 0.00 0.00 0.00", "Al -4.40 1.53 0.00", "O -3.80 -1.48 -0.59", "O -2.14 3.58 -0.59", "O 0.70 4.04 -0.55", "O -2.85 0.95 -0.51", "O -1.96 -3.71 -0.57", "O -5.69 0.51 -0.54", "O -1.23 -1.06 -0.59", "O -4.70 3.14 -0.56", "O 1.56 -0.58 -0.54", "O -0.23 1.61 -0.58", "Al -1.75 2.03 -1.41", "O 0.68 -3.03 -0.52", "O 2.35 2.02 -0.52", "Al -3.53 -3.13 -0.95", "Al -0.85 4.66 -0.96", "Al -2.63 -0.50 -1.68", "O -7.34 2.50 -0.51", "O -3.76 5.60 -0.53", "O -6.62 5.11 -0.52", "O 3.23 -2.62 -0.51", "O -8.32 0.10 -0.52", "Al 2.71 0.49 -1.38", "Al -0.83 -2.59 -1.38", "Al -5.32 -1.00 -1.38", "Al -6.21 3.58 -1.39", "O -6.45 -2.13 -0.53"]}}, "orbital_levels_from_the_vacuum_eV": {"about": "A thin slab's edges differ from a thick crystal's, and may be those of either face. An empty level within 1.2 eV of the vacuum is left out.", "r²SCAN+rVV10": {"clean_slab_over_the_whole_zone": {"highest_filled": -6.63, "lowest_empty": -1.29}, "free_adsorbate": {"highest_filled": -4.47}, "with_the_adsorbate_on_the_mesh": {"highest_filled": -4.8, "lowest_empty": -1.57, "shares_of_those_on_the_adsorbate": [0.96, 0.97]}}, "HSE06": {"clean_slab_over_the_whole_zone": {"highest_filled": -7.37}, "free_adsorbate": {"highest_filled": -5.08}, "with_the_adsorbate_on_the_mesh": {"highest_filled": -5.38, "lowest_empty": -1.25, "shares_of_those_on_the_adsorbate": [0.97, 0.97]}}}, "notes_on_the_results": {"doubts": ["It counts as whole, but has 1 Ta–N bond stretched by over 18%, and so has gone part of the way to a reaction."]}, "runs_below": "They are those on the slab with its adsorbate, and any that ran out of memory. The references' had like inputs, and are left out with their warnings. The first steps were stopped after six on purpose, which the DFT code can call a failure.", "run_times": ["run in the DFT code that needed more memory, 4 runs: 96 to 349 s each on 8 vCPUs (AMD EPYC).", "relaxations with a learned potential, and not DFT (186 atoms): 54 s on one shared H100.", "search for poses with the learned potential PET-MAD-S 1.6.0 and D3 (186 atoms): 3,757 s on 16 vCPUs (AMD EPYC).", "r²SCAN+rVV10 first steps from several poses in the DFT code, 4 runs (186 atoms): 173 to 629 s each on 8 vCPUs (AMD EPYC).", "r²SCAN+rVV10 relaxation, 4 runs (186 atoms): 124 to 425 s each on 8 vCPUs (AMD EPYC).", "r²SCAN+rVV10 single point, 3 runs (186 atoms): 100 to 227 s each on 16 vCPUs (AMD EPYC).", "rev-vdW-DF2 and RPBE single points, 2 runs (186 atoms): 61 to 113 s each on 8 vCPUs (AMD EPYC).", "HSE06 single point, 2 runs (186 atoms): 14 to 17 s each on one H200.", "ωB97M-V single point, 2 runs (186 atoms): 23 s each on one H200."]}